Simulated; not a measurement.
{"formula": "FePSe", "space_group": "P2_1/c", "property": "electronic permittivity and Born charges", "method": {"name": "HSE06 perturbation theory, with the ions held, on the structure from r²SCAN", "program": "dft", "known_error": "In our tests of HSE06 on 19 crystals without moments, the electronic permittivity was typically 2% from the measured one, and at worst 35% too low."}, "notes": ["Those differ slightly, which adds to the error of any difference between the runs, and can by itself fail a check.", "The structure's stability wasn't tested in HSE06."], "caution": "Some of these results are doubtful; see the notes after them.", "values": {"electronic_permittivity": null, "refractive_index": null, "principal_refractive_indices": null, "birefringence": null, "reflectance_below_the_gap": null, "electronic_polarisability_Å3_per_formula_unit": null, "electronic_permittivity_tensor": null, "born_charges_e": null}, "structure": {"cell": {"a": 5.71, "b": 5.684, "c": 5.768, "beta": 112.29}, "sites": [["Fe", "4e", 0.2356, 0.0077, 0.2131], ["P", "4e", 0.3578, 0.1329, 0.6202], ["Se", "4e", 0.1619, 0.6273, 0.3163]], "relaxed_in": "r²SCAN", "starting_structure": "a calculated one from the Materials Project"}, "ground_state": {"method": "r²SCAN", "program": "dft", "energy_above_hull_meV_per_atom": 124, "magnetic_order": "none"}, "notes_on_the_results": {"notes": ["The numbers that follow are only as calculated, and are too unsure to count as results. The response to a field didn't converge with the k-points of our usual mesh, and no finer one was run.", "Electronic permittivity ε∞, with the ions held: 15.43 along b, and from 17.83 to 20.44 in the plane of a and c, with a mean of 17.90. Well below the gap and above the vibrations, the mean gives a refractive index of 4.230, and the birefringence is 0.593.", "Born charges in e, as means over directions: Fe −5.08 (principal values −6.50, −4.96 and −3.79), P +3.00 (principal values +2.17, +3.11 and +3.72), Se +2.08 (principal values +1.26, +2.20 and +2.79).", "Where the gap without exact exchange is narrow or closed, as it is here, HSE06's electronic permittivity can be far off.", "The remaining notes are on the crystal's structure and ground state.", "Another structure of this formula, one from OQMD in space group P2_1/c too but with its atoms arranged differently, lies 121 meV per atom below the crystal.", "In the search of magnetic orders, one start lost its moments as it relaxed, and ended about 121 meV per atom below the ground state that is given, in another structure. So the crystal has a lower form.", "In r²SCAN, a gap as narrow as this crystal's is often half the real one, or less."]}, "run_times": {"this_property": ["HSE06 single point (12 atoms, 48 k-points): 20 s on 16 vCPUs (AMD EPYC).", "HSE06 DFPT permittivity and Born charges with their ground state (12 atoms, 48 k-points): 32 min on 16 vCPUs (AMD EPYC).", "r²SCAN DFPT permittivity and Born charges with their ground state (12 atoms, 48 k-points): 2.4 min on 16 vCPUs (AMD EPYC).", "r²SCAN DFPT permittivity and Born charges with their ground state (12 atoms, 252 k-points, further k-points of its own for the field's response): 55 s on 16 vCPUs (AMD EPYC).", "Together these used 9.6 vCPU-hours."]}}